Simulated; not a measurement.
{"formula": "Cu3AsSe3S", "space_group": "Cm", "property": "Seebeck coefficient against doping and temperature", "of": {"carriers": "holes"}, "method": {"name": "Boltzmann equation at a constant relaxation time, on r²SCAN's bands with spin–orbit coupling", "program": "The DFT code and BoltzTraP2 26.3.1", "known_error": "In our tests on six undoped semimetals at 300 K, it had the wrong sign in four, and missed the measured coefficients by 9 to 177 μV/K. In later tests with the DFT code on ScAs and WSi₂, whose bands overlap by over 1 eV, it had the right signs, and missed their small coefficients by up to 7 μV/K. Our only test on a doped crystal whose bands overlap by over 0.1 eV in r²SCAN was Cu₃SbSe₄, which is really a semiconductor, and there it missed measured coefficients by up to 340 μV/K."}, "notes": ["BoltzTraP2 interpolated the bands from 616 k-points that symmetry leaves distinct, and misses further points near the edges by about 3 meV.", "Each mass is that of one parabolic band with as many holes and the same conductivity or Seebeck coefficient. Those are of the holes alone, and count the undoped crystal's own among them.", "The values without an axis are for grains of all orientations side by side. In so low a symmetry the axes are the conductivity's principal ones, which are found anew at each doping and temperature.", "While one sign of carrier conducts, the coefficient depends on how the relaxation time changes with energy, and not on its length. The second set of values has scattering in proportion to the density of states, which in doped crystals missed measurements by more, nearly always falling short, and sometimes had the wrong sign. Among undoped semimetals it had the measured sign in CoSi, NbP, NbAs, TaAs and ScAs, but on r²SCAN's bands not in Fe₂VAl.", "Doping only moves the Fermi level in the static crystal's bands, which is crude at 10²¹ per cm³. Phonon drag and polarons are left out, and whether the crystal can be so doped or so heated isn't calculated.", "The remaining notes are on the crystal's structure and ground state.", "r²SCAN puts Cu's and Ag's filled d levels too high, so such a compound's gap is typically 0.6 to 1.1 eV too narrow, and can close."], "caution": "Some of these results are doubtful; see the notes after them.", "structure": {"cell": {"a": 7.739, "b": 7.787, "c": 6.666, "beta": 125.11}, "sites": [["Cu", "2a", 0, 0, 0], ["Cu", "4b", 0.0224, 0.2632, 0.5252], ["As", "2a", 0.5228, 0, 0.0103], ["Se", "2a", 0.1359, 0, 0.7512], ["Se", "4b", 0.1451, 0.2454, 0.2693], ["S", "2a", 0.6414, 0, 0.7601]], "relaxed_in": "r²SCAN", "starting_structure": "a calculated one from the Open Quantum Materials Database"}, "values": {"net_doping_per_cm3": [1e+18, 1e+19, 1e+20, 1e+21], "seebeck_coefficient_microvolt_per_K": {"300 K": [26, 26, 27, 27], "600 K": [40, 41, 43, 51], "900 K": [47, 48, 50, 65]}, "seebeck_coefficient_with_scattering_by_density_of_states_microvolt_per_K": {"300 K": [19, 19, 19, 11], "600 K": [22, 22, 23, 18], "900 K": [22, 22, 22, 20]}, "seebeck_coefficient_by_axis_microvolt_per_K": {"best conducting": {"300 K": [21, 21, 23, 27], "600 K": [32, 33, 36, 49], "900 K": [37, 37, 40, 60]}, "second": {"300 K": [16, 16, 18, 30], "600 K": [21, 22, 25, 45], "900 K": [25, 25, 29, 55]}, "third": {"300 K": [45, 45, 43, 25], "600 K": [76, 76, 74, 60], "900 K": [94, 94, 93, 82]}}, "conductivity_over_relaxation_time_1e18_per_ohm_m_s": {"300 K": [48, 48, 50, 70], "600 K": [51, 51, 53, 71], "900 K": [57, 57, 58, 73]}, "conductivity_over_relaxation_time_by_axis_1e18_per_ohm_m_s": {"best conducting": {"300 K": [54, 54, 56, 76], "600 K": [58, 58, 60, 78], "900 K": [65, 66, 67, 81]}, "second": {"300 K": [49, 49, 50, 67], "600 K": [54, 54, 55, 68], "900 K": [61, 61, 62, 73]}, "third": {"300 K": [40, 41, 43, 66], "600 K": [42, 42, 44, 66], "900 K": [45, 45, 47, 65]}}, "undoped_seebeck_coefficient_microvolt_per_K": {"300 K": 26, "600 K": 40, "900 K": 47}, "undoped_seebeck_coefficient_with_scattering_by_density_of_states_microvolt_per_K": {"300 K": 19, "600 K": 22, "900 K": 22}, "undoped_seebeck_coefficient_by_axis_microvolt_per_K": {"best conducting": {"300 K": 21, "600 K": 32, "900 K": 37}, "second": {"300 K": 16, "600 K": 21, "900 K": 25}, "third": {"300 K": 45, "600 K": 76, "900 K": 94}}, "undoped_conductivity_over_relaxation_time_1e18_per_ohm_m_s": {"300 K": 48, "600 K": 51, "900 K": 57}, "undoped_conductivity_over_relaxation_time_by_axis_1e18_per_ohm_m_s": {"best conducting": {"300 K": 54, "600 K": 58, "900 K": 65}, "second": {"300 K": 49, "600 K": 54, "900 K": 61}, "third": {"300 K": 40, "600 K": 42, "900 K": 45}}, "undoped_carriers_of_each_sign_per_cm3": {"300 K": 5.1e+20, "600 K": 6e+20, "900 K": 7.5e+20}, "fermi_level_below_the_valence_band_top_eV": {"300 K": [0.19, 0.19, 0.2, 0.29], "600 K": [0.19, 0.19, 0.2, 0.28], "900 K": [0.18, 0.18, 0.19, 0.27]}, "conductivity_mass_in_electron_masses": {"300 K": [0.58, 0.58, 0.58, 0.62], "600 K": [0.61, 0.61, 0.61, 0.65], "900 K": [0.66, 0.66, 0.67, 0.71]}, "seebeck_mass_in_electron_masses": {"300 K": [1.8, 1.8, 1.8, 1.8], "600 K": [1.8, 1.8, 1.8, 1.8], "900 K": [1.8, 1.8, 1.8, 1.9]}, "highest_power_factor_over_relaxation_time_1e10_W_per_m_K2_s": {"300 K": 5.2, "600 K": 19, "900 K": 31}, "doping_at_that_power_factor_per_cm3": {"300 K": 1e+21, "600 K": 1e+21, "900 K": 1e+21}, "seebeck_coefficient_at_that_power_factor_microvolt_per_K": {"300 K": 27, "600 K": 51, "900 K": 65}, "overlap_of_these_bands_eV": 0.49}, "ground_state": {"method": "r²SCAN", "program": "dft", "energy_above_hull_meV_per_atom": 13, "magnetic_order": "none"}, "notes_on_the_results": {"notes": ["The undoped crystal's own electrons and holes change the coefficient by 10 μV/K or more up to 10²¹ per cm³ at 300 K, up to 10²¹ at 600 K and up to 10²¹ at 900 K, and the second set's often at heavier doping and lower temperature too. Those values hang on the overlap, and on giving electrons and holes the same relaxation time. r²SCAN can close a real gap. HSE06 gives these bands no gap.", "The bands have an overlap of 0.49 eV, against an overlap of 0.49 eV without spin–orbit coupling. A narrow gap or an overlap can change much with the method, and these results with it.", "Within 0.3 eV of their top, the valence bands have maxima at a point near k = (0, 0.08, 0) (2 valleys, with one spin) and at Γ (one valley, 0.13 eV lower). Here k is in the reciprocal axes of the conventional cell. Valleys with a barrier of under 15 meV between them count as one. Where the coupling parts the spins, a valley that is named for a point may lie beside it.", "If the real crystal has a gap, even HSE06 may leave it too narrow or closed, since the structure was relaxed without one, which can move the bonds that set it.", "The undoped values hang on the overlap, and the coefficient above all on the assumption that electrons and holes have the same relaxation time.", "The highest power factor is sought among the dopings of 10¹⁷ to 10²¹ per cm³ that give the coefficient the carriers' own sign, and leave the Fermi level within 0.5 eV of the overlap. At 300, 600 and 900 K it is still rising at one of those limits. At 300, 600 and 900 K its coefficient is under 100 μV/K in size, so the carriers' own conduction of heat would leave a poor thermoelectric."]}, "run_times": {"this_property": ["r²SCAN+SOC single point with band energies, 4 runs (8 atoms, 320 k-points): from 43 s (bands at 14 k-points) to 1.7 min (bands at 274 k-points) on 16 vCPUs (AMD EPYC), summing to 5.2 min.", "BoltzTraP2, band interpolation and Boltzmann transport (8 atoms, 14 bands, 616 irreducible k-points): 43 s on 4 vCPUs (AMD EPYC).", "BoltzTraP2, band interpolation and search for valleys (8 atoms, 14 bands, 616 irreducible k-points): 29 s on 4 vCPUs (AMD EPYC).", "Together these used 88 vCPU-minutes."]}}